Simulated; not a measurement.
{"material": "amorphous Mg₇₀Cu₂₈.₅Au₁.₅", "nominal_atomic_percent": {"Au": 1.5, "Cu": 28.5, "Mg": 70.0}, "how_its_cells_were_made": "The learned potential PET-MAD-S 1.6 cooled 6 melts of about 100 atoms (starting temperature 1200 to 1400 K) at 13 to 15 K/ps, with its pressure corrected to DFT's, to 45% of their starting temperature, and then to 300 K in a few ps. VASP, in r²SCAN at one k-point, without spin, then relaxed each glass's atoms and volume at 0 K. So fast a quench leaves more disorder than a real glass has, and the composition may really crystallise or unmix.", "cell": "Number 2 of 6. One cell's values scatter about the glass's.", "atoms_in_the_cell": {"Au": 2, "Cu": 28, "Mg": 69}, "structure": {"method": "A learned potential's quench, relaxed in r²SCAN by VASP.", "cubic_cell_side_angstrom": 12.281, "positions_angstrom": {"Au": [[3.26, 0.03, 12.18], [0.11, 8.99, 5.6]], "Cu": [[5.63, 2.41, 3.81], [11.16, 1.18, 10.7], [8.54, 10.06, 9.53], [2.02, 12.16, 2.42], [7.63, 2.04, 2.31], [0.93, 2.31, 5.89], [7.27, 9.13, 7.49], [3.86, 11.61, 4.33], [4.43, 0.75, 2.47], [8.41, 4.32, 1.77], [4.07, 5.23, 1.16], [3.82, 5.78, 7.64], [2.12, 4.51, 12.11], [7.27, 7.1, 11.26], [0.16, 11.44, 10.19], [5.63, 3.24, 1.53], [0.51, 6.96, 2.15], [6.39, 8.74, 9.78], [8.21, 9.96, 4.74], [4.04, 4.18, 3.41], [6.59, 5.21, 0.32], [11.76, 11.57, 2.21], [9.18, 8.54, 11.5], [0.94, 6.8, 4.5], [9.94, 3.02, 3.31], [8.21, 0.08, 0.93], [0.13, 6.0, 12.11], [4.98, 4.04, 8.77]], "Mg": [[1.08, 11.91, 4.96], [8.39, 7.11, 1.57], [5.78, 0.62, 0.29], [9.89, 9.42, 7.07], [0.6, 0.84, 0.31], [11.59, 6.21, 9.56], [2.82, 9.34, 5.22], [3.24, 11.92, 6.94], [7.24, 4.73, 9.87], [3.29, 7.06, 3.07], [0.91, 9.46, 2.95], [1.34, 10.33, 0.12], [4.69, 6.59, 10.38], [8.13, 0.35, 10.5], [4.29, 9.71, 11.23], [4.95, 1.41, 9.61], [2.39, 7.24, 0.29], [7.63, 2.82, 11.99], [4.76, 7.07, 5.53], [6.28, 6.56, 7.92], [9.84, 2.95, 9.41], [11.8, 4.38, 4.76], [11.06, 6.74, 6.56], [3.99, 10.33, 1.97], [7.93, 2.54, 4.97], [7.3, 2.26, 8.06], [10.65, 1.73, 6.03], [5.53, 1.01, 6.01], [8.9, 4.75, 7.14], [7.19, 10.06, 12.11], [10.29, 11.97, 8.66], [4.68, 3.76, 11.36], [6.32, 8.74, 3.3], [5.46, 4.14, 6.01], [10.17, 2.0, 0.83], [2.26, 2.21, 10.55], [10.99, 5.0, 1.85], [7.92, 7.47, 5.58], [2.17, 5.15, 9.61], [1.61, 4.7, 2.49], [3.03, 2.47, 1.27], [9.0, 5.25, 4.16], [1.69, 8.4, 9.99], [9.49, 0.49, 3.28], [0.05, 4.02, 7.69], [10.36, 11.18, 11.97], [10.74, 10.8, 4.72], [11.31, 8.29, 0.59], [1.64, 7.2, 7.17], [9.5, 5.51, 11.63], [0.08, 1.82, 3.2], [8.81, 7.38, 9.02], [6.1, 11.18, 8.71], [3.03, 2.76, 7.57], [2.42, 4.8, 5.48], [9.16, 10.06, 2.17], [3.0, 1.91, 4.4], [10.65, 7.8, 3.76], [12.07, 3.61, 11.2], [11.1, 9.2, 9.86], [6.64, 11.9, 3.32], [8.23, 11.93, 6.46], [0.68, 10.35, 7.76], [5.39, 7.58, 0.81], [2.69, 11.55, 9.71], [0.54, 1.13, 8.29], [4.19, 8.79, 8.16], [6.22, 5.46, 3.08], [5.67, 10.22, 5.74]]}}, "density": {"method": "The volume that VASP's r²SCAN gave after the learned potential's quench.", "known_error": "Against 31 measured amorphous metals it was 3% high on average, and its root-mean-square error in a change was 9%.", "g_per_cm3": 3.45}, "resistivity": {"method": "Calculated by the Kubo–Greenwood formula, in r²SCAN without spin, by our plane-wave PAW DFT code, at 500 eV on a shifted 3×3×3 mesh. The formula's delta function is broadened to a half-width of 0.1 eV at 1/e of its height. The conductivity is averaged over the axes. The structure is VASP's relaxed one, with no thermal motion, so the temperature enters only by the Fermi function. Spin–orbit coupling, localisation beyond the cell, and a real sample's impurities, voids and surfaces are left out.", "known_error": "It narrowly missed our bar on 93 measured amorphous metals with under 40% of Mn, Fe and Co. It was about 10% low on average, and the root-mean-square error of the logarithm was 26% (32% among films), against 53% for one constant. By a split made afterwards, the 71 that are based on transition metals give 21% against 28%, with 83% of clearly different pairs in the right order, where our bar is 85%. All ten that measure over 300 µΩ cm came out at 0.4 to 0.7 of that. Only one of the 93 held nitrogen, and none was a boride or phosphide of an early transition metal.", "cautions": ["Some of these results are doubtful; see the notes after them."], "at_300_k_microohm_cm": 69.0, "at_other_broadenings_microohm_cm": {"0.05 eV": 88.2, "0.2 eV": 62.3, "0.4 eV": 70.4}, "notes_on_the_results": {"cautions": ["Halving or doubling the broadening changes it by over a fifth, so it isn't converged.", "Among the 16 checked alloys that were calculated at under 100 µΩ cm, one constant did nearly as well as this method (27% against 24%), and so good a conductor can need a larger cell."]}}, "density_of_states": {"method": "Our sums over the same levels, in r²SCAN without spin, by our plane-wave PAW DFT code, each broadened by exp(−x²/s²) with s = 0.15 eV, and counting both spins.", "known_error": "It wasn't checked against measurements. A measured Sommerfeld coefficient is larger than the bare one, by the electrons' coupling to vibrations and spins.", "at_the_fermi_level_per_ev_and_atom": 0.29}, "run_times": ["r²SCAN ground state and Kubo–Greenwood sums in our DFT code (99 atoms): 206 s on 16 vCPUs (AMD EPYC)."]}